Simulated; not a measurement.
{"material": "amorphous Hf₉₀Al₁₀ oxynitride with 50% N", "nominal_atomic_percent": {"Al": 3.91, "Hf": 35.16, "N": 30.47, "O": 30.47}, "how_its_cells_were_made": "The learned potential PET-MAD-S 1.6 cooled 6 melts of about 98 atoms (starting temperature 4300 to 4500 K) at 95 to 99 K/ps, with its pressure corrected to DFT's, to 45% of their starting temperature, and then to 300 K in a few ps. VASP, in r²SCAN+rVV10 without spin, then relaxed each glass's atoms and volume at 0 K. Springs kept the hot anions from pairing. So fast a quench leaves more disorder than a real glass has, and the composition may really crystallise or unmix.", "cell": "Number 2 of 6. One cell's values scatter about the glass's.", "atoms_in_the_cell": {"Al": 4, "Hf": 34, "N": 30, "O": 29}, "structure": {"method": "A learned potential's quench, last relaxed in r²SCAN+rVV10 by our DFT code.", "cubic_cell_side_angstrom": 10.723, "positions_angstrom": {"Al": [[3.76, 0.22, 4.73], [4.74, 2.55, 3.1], [7.51, 6.53, 8.15], [2.75, 5.04, 8.11]], "Hf": [[1.19, 6.11, 10.02], [2.93, 10.44, 7.5], [2.84, 2.89, 5.38], [8.7, 4.53, 9.82], [10.31, 6.48, 7.11], [9.23, 1.35, 10.02], [6.89, 10.16, 9.96], [6.39, 0.06, 2.47], [10.49, 1.22, 6.98], [9.47, 3.82, 1.97], [5.28, 5.0, 6.08], [1.37, 9.63, 10.27], [4.05, 0.57, 0.19], [1.44, 2.24, 9.93], [0.7, 7.0, 2.27], [9.65, 1.28, 4.14], [3.53, 4.38, 0.58], [3.86, 8.64, 2.29], [2.62, 6.69, 5.09], [5.64, 8.46, 5.35], [1.62, 1.25, 2.26], [8.18, 3.98, 6.05], [6.32, 2.72, 0.35], [4.37, 7.63, 8.42], [9.69, 9.57, 2.01], [0.65, 9.22, 4.68], [9.41, 7.77, 10.07], [8.46, 9.53, 6.9], [4.72, 2.32, 8.25], [5.57, 5.62, 3.07], [8.52, 6.62, 4.13], [6.46, 7.56, 0.72], [0.24, 4.1, 4.47], [6.5, 1.41, 5.92]], "N": [[3.15, 1.63, 3.71], [5.64, 0.97, 9.53], [2.71, 10.01, 1.13], [3.0, 1.27, 9.04], [2.71, 2.41, 0.84], [10.04, 5.9, 10.68], [9.93, 8.08, 3.39], [8.85, 7.78, 7.94], [6.96, 5.24, 4.88], [8.56, 1.81, 6.07], [4.93, 9.73, 3.85], [8.61, 5.05, 7.84], [8.58, 10.57, 8.74], [4.72, 6.88, 1.6], [4.22, 1.15, 6.39], [4.68, 6.77, 4.61], [9.95, 10.27, 5.76], [5.01, 3.99, 1.92], [0.32, 0.6, 0.17], [6.22, 3.27, 6.87], [2.07, 4.82, 4.72], [8.19, 8.84, 0.63], [2.13, 7.89, 3.41], [0.34, 10.64, 3.21], [5.55, 9.52, 1.03], [9.71, 5.46, 5.44], [0.29, 8.39, 0.81], [5.24, 1.45, 1.62], [0.75, 2.4, 5.64], [0.2, 2.62, 2.83]], "O": [[6.61, 10.15, 6.42], [7.76, 2.77, 9.54], [7.7, 0.9, 0.67], [0.61, 7.86, 9.11], [6.08, 1.61, 4.02], [8.34, 0.1, 3.14], [10.19, 5.43, 2.86], [2.34, 10.15, 5.47], [7.48, 6.33, 9.96], [10.07, 3.2, 0.16], [3.47, 3.72, 7.22], [2.08, 4.15, 9.63], [0.94, 7.57, 5.99], [4.54, 3.83, 4.53], [1.0, 10.57, 8.0], [1.98, 5.71, 1.16], [6.0, 8.35, 9.39], [4.24, 8.83, 6.79], [3.17, 9.16, 9.12], [4.91, 3.67, 9.87], [1.04, 5.49, 7.99], [8.81, 3.27, 3.92], [7.66, 8.07, 5.27], [10.45, 2.31, 8.63], [3.49, 6.22, 6.96], [7.29, 6.61, 2.45], [7.69, 4.07, 1.04], [3.4, 6.17, 9.47], [5.96, 6.63, 7.35]]}}, "density": {"method": "The volume that VASP's r²SCAN+rVV10 gave after the learned potential's quench.", "known_error": "It was 4% from the measured density (root mean square) in 45 oxide glasses and dense films.", "g_per_cm3": 9.51}, "thermal_conductivity": {"method": "Calculated by the harmonic theory of Allen and Feldman, in r²SCAN+rVV10 without spin, by our plane-wave PAW DFT code. That relaxed the cell's atoms again at its volume, to 0.003 eV/Å, and found its force constants by perturbation theory, at 500 eV and Γ. They were interpolated to 4×4×4 wavevectors, with the long-ranged forces of the Born charges. A mode's diffusivity sums its couplings to the others by the heat flux, and we gave that sum's delta function a Gaussian's standard deviation of 1.2 meV, which is four spacings of the lower half of the modes. The modes have Bose–Einstein statistics, and the structure is frozen at every temperature. Anharmonicity, the long free paths of sound waves, any electrons' heat and a film's interfaces are left out.", "known_error": "It usually reads low, and it failed its check on films. For about 55 bulk oxide glasses at room temperature, it gave a median 0.8 of the measured value, and 0.65 to 1.1 for eight in ten. About a quarter of those were measured as diffusivities, which we multiplied by our own heat capacities. For 19 oxide and nitride films the median was 0.8 too, but that range was 0.5 to 1.6, and it predicted the changes between one laboratory's films no better than assuming none. In–Zn and In–Ga–Zn oxides read 0.45 to 0.75, and no oxide of Hf or Zr could be checked. Other temperatures are nearly unchecked, and the cold values can be much lower still, as Si₃N₄'s was at 100 K.", "at_300_k_w_per_m_k": 0.768, "along_x_y_and_z_at_300_k_w_per_m_k": [0.804, 0.77, 0.731], "by_temperature_w_per_m_k": {"100 K": 0.383, "150 K": 0.518, "200 K": 0.626, "250 K": 0.708, "300 K": 0.768, "400 K": 0.846, "500 K": 0.89, "600 K": 0.916}}, "dielectric_response": {"method": "Perturbation theory in r²SCAN+rVV10 by our DFT code, on a shifted 2×2×2 mesh, with the ions' part from the harmonic modes at Γ. One soft mode can dominate that part in a cell.", "known_error": "These weren't themselves checked against measurements. In 356 oxide cells both constants were a median 2% above those of a method in VASP, whose static constant erred by about 25% against measured oxides. That one was 1.6 to 1.8 times too high for five of nine films with much La or Zr, and only 0.4 to 0.6 of the four highest measured constants, those of Nb₂O₅, SrTa₂O₆, LaLuO₃ and a bismuth borate.", "electronic_dielectric_constant": 5.83, "static_dielectric_constant": 23.9, "mean_born_charges_e": {"Al": 2.95, "Hf": 4.84, "N": -3.31, "O": -2.66}}, "run_times": ["r²SCAN+rVV10 relaxation, perturbation theory with a field and Allen–Feldman sums in our DFT code (97 atoms): 1,019 s on 16 vCPUs (AMD EPYC)."]}